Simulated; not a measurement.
{"formula": "Be3Al2Si6O18", "space_group": "P6/mcc", "property": "the elastic constants, and the bulk, shear and Young's moduli", "method": {"name": "small strains, starting from the crystal as relaxed in revPBE", "program": "our DFT code", "run_in": "revPBE", "as_run": ["Our DFT code strained the relaxed crystal, in revPBE."], "in_general": "The cell is strained slightly along each independent direction, its atoms are relaxed, and the elastic constants are read from the stresses, in the ground state's own method and magnetic order. The moduli are Hill's means for a dense polycrystal at 0 K. They say how a perfect crystal gives at first, and nothing of when it yields or breaks. Our DFT code, VASP or ABINIT gives the forces and stresses, and our own scripts fit the constants to them. Outside our DFT code they also relax the atoms, and they correct VASP's stress for its cutoff."}, "notes": ["Our DFT code strained the relaxed crystal, in revPBE."], "values": {"bulk_modulus_in_GPa": 163, "shear_modulus_in_GPa": 71, "Young's_modulus_in_GPa": 187}, "structure": {"cell": {"a": 9.356, "c": 9.314}, "sites": [["Be", "6f", 0.5, 0, 0.25], ["Al", "4c", "1/3", "2/3", 0.25], ["Si", "12l", 0.1147, 0.3867, 0], ["O", "12l", 0.0738, 0.7652, 0], ["O", "24m", 0.1445, 0.4979, 0.1456]], "relaxed_in": "revPBE", "starting_structure": "a measured one from the Crystallography Open Database"}, "notes_on_the_results": {"notes": ["Elastic constants in GPa (atoms relaxed under strains of about 1%, x along a and y in the plane of a and b): C₁₁ = 277, C₁₂ = 115, C₁₃ = 107, C₃₃ = 257, C₄₄ = 59.3.", "A polycrystal, by Hill's mean: bulk modulus 163 GPa, shear modulus 71.3 GPa, Young's modulus 187 GPa, Poisson's ratio 0.31."]}, "run_times": {"this_calculation": ["Our DFT code, revPBE relaxation in a fixed cell for the elastic constants, 5 runs (58 atoms, 36 k-points): from 17 s (3 steps) to 2.0 min (7 steps) on 16 vCPUs, summing to 5.5 min."]}}